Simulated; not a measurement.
{"formula": "Na2Co(CO3)(SO4)", "space_group": "P2_1", "property": "relaxed structure and formation energy", "method": {"name": "r²SCAN+U (U = 2.3 eV on Co)", "program": "dft", "known_error": "On oxides and halides with a U in our tests, it missed measured formation enthalpies by 0.03 eV per atom and volumes by 1% on average. Its competing phases and elements may have used any of our builds. Put on one zero, their energies agreed within 0.13 meV per atom in nine of ten, but about one magnetic run in fifty ended in another state."}, "notes": ["A learned potential took the relaxation's first steps, and DFT finished it. No distortion of lower symmetry was looked for, except any that an order of spins or orbitals brings, so the crystal may be unstable against one.", "The hull is built from a list of measured and predicted phases of these elements, in the same method. Most of those were relaxed by a learned potential and then loosely by DFT, which in a few left the potential's cell as it was.", "The energies of the metals with a U, and of O₂, F₂ and Cl₂, each have a shift that is fitted to measured formation enthalpies.", "A label such as Na1 counts that element's sites, in the structure's order.", "Its gap is called direct or indirect in the zone of the magnetic cell, which is twice as large as the crystal's primitive cell and folds its bands.", "In our tests on oxides, the gap in r²SCAN with a U missed measured ones by 0.5 eV on average, and was about as often too wide as too narrow.", "r²SCAN+U can choose the wrong magnetic order, or give one to a crystal that really has none.", "With a U, an order of the d orbitals can distort a crystal far more than it really does."], "caution": "Some of these results are doubtful; see the notes after them.", "values": {"formation_energy_eV_per_atom": -1.776, "energy_above_hull_meV_per_atom": 57, "band_gap_eV": 3.14, "gap_is_direct": false, "least_direct_gap_eV": 3.18, "density_g_per_cm3": 2.82, "volume_Å3_per_atom": 12.81, "magnetic_order": "antiferromagnetic", "kind_of_order_is_decided_in_this_method": true, "net_moment_μB_per_formula_unit": 0.0, "dimensions_of_bonding": 3, "is_polar": true, "nearest_neighbours_Å": {"C–O": 1.25, "S–O": 1.47, "Co–O": 2.04, "Na–O": 2.23}, "neighbours": {"Na1 and Na2": "6 O at 2.23 to 2.83 Å [1 more O at 3.22 to 3.26 Å]", "Co": "6 O at 2.04 to 2.17 Å [CoO₆ octahedron, angles 64 to 110°]", "C": "3 O (1 at 1.25, 1 at 1.30 and 1 at 1.31 Å)", "S": "4 O at 1.47 to 1.50 Å", "O1 and O7": "1 C at 1.30 to 1.31 Å, 1 Co at 2.04 to 2.10 Å and 2 Na at 2.26 to 2.33 Å", "O2 and O6": "1 S at 1.49 to 1.50 Å, 1 Co at 2.11 to 2.14 Å (S–O–Co 125 to 132°) and 2 Na at 2.53 to 2.83 Å", "O3 and O4": "1 S at 1.47 to 1.48 Å, 1 Co at 2.13 to 2.17 Å (S–O–Co 138 to 139°) and 1 Na at 2.46 to 2.49 Å", "O5": "1 C at 1.25 Å and 2 Na at 2.23 Å"}, "shortest_distances_of_other_pairs_Å": {"Na–Co": 3.11, "Na–C": 3.12, "Na–Na": 3.3}, "lowest_mixture_of_other_formulas": [{"formula": "Na2SO4", "space_group": "Fddd", "share_of_atoms": 0.583, "formation_energy_eV_per_atom": -2.054, "structure_is_from": "the Materials Project"}, {"formula": "CoCO3", "space_group": "R-3c", "share_of_atoms": 0.417, "formation_energy_eV_per_atom": -1.523, "structure_is_from": "the Materials Project"}], "energy_above_that_mixture_meV_per_atom": 57}, "structure": {"cell": {"a": 5.179, "b": 6.661, "c": 8.915, "beta": 91.38}, "sites": [["Na", "2a", 0.2263, 0, 0.2878], ["Na", "2a", 0.2334, 0.5046, 0.2857], ["Co", "2a", 0.2237, 0.2465, 0.8566], ["C", "2a", 0.2808, 0.2522, 0.5824], ["S", "2a", 0.2795, 0.75, 0.9204], ["O", "2a", 0.0534, 0.245, 0.6402], ["O", "2a", 0.1674, 0.7512, 0.0724], ["O", "2a", 0.1934, 0.57, 0.8374], ["O", "2a", 0.1937, 0.9293, 0.8357], ["O", "2a", 0.3185, 0.2535, 0.4442], ["O", "2a", 0.4321, 0.2498, 0.0632], ["O", "2a", 0.4702, 0.2579, 0.6822]], "relaxed_in": "r²SCAN+U (U = 2.3 eV on Co)", "before_relaxation": {"source": "a calculated one from the Materials Project", "space_group": "P2_1/m", "cell": {"a": 5.271, "b": 6.753, "c": 9.067, "beta": 91.83}, "sites": [["Na", "4f", 0.2321, 0.0027, 0.2866], ["Co", "2e", 0.7746, 0.25, 0.1447], ["C", "2e", 0.726, 0.25, 0.4167], ["S", "2e", 0.2797, 0.25, 0.9212], ["O", "2e", 0.1624, 0.25, 0.0694], ["O", "2e", 0.5334, 0.25, 0.3197], ["O", "2e", 0.565, 0.25, 0.9417], ["O", "2e", 0.6966, 0.25, 0.5544], ["O", "2e", 0.9488, 0.25, 0.3558], ["O", "4f", 0.199, 0.0714, 0.8361]]}}, "notes_on_the_results": {"notes": ["The crystal's relaxation began in space group P2_1/m with 24 atoms in the primitive cell, and didn't keep that symmetry.", "Through its 6 O, each Na shares faces with 1 Na and 1 Co, an edge with 1 Na, and corners with 2 Co, 3 C and 3 S. Through its 6 O, Co shares faces with 2 Na, an edge with 1 C, and corners with 4 Na and 4 S. Through its 3 O, C shares an edge with 1 Co, and corners with 6 Na. Through its 4 O, S shares corners with 6 Na and 4 Co.", "The formation energy is relative to bcc Na, Co's fitted energy, graphite, orthorhombic S₈ and O₂'s fitted energy.", "No other structure of this formula was found to lie lower.", "Occupations of the d shells' natural orbitals, out of 1 for each spin, with U = 2.3 eV on Co: Co, majority 1.00 × 4, 0.99 and minority 1.00, 0.99, 0.14, 0.09, 0.03.", "The electrons with a U may settle in several states, and this is the lowest that a search found in this cell. The orbitals with a U have less symmetry than the starting structure, and the atoms were free to follow."]}, "run_times": {"relaxation_and_ground_state": ["The learned potential PET-OMat, first guess at the structure, which DFT may not use (24 atoms): 11 s on 4 vCPUs (Intel Xeon).", "r²SCAN+U single point, 15 runs (spin-polarised): from 12 s (24 atoms, 36 k-points) to 2.2 min (48 atoms, 12 k-points, light settings) on 16 vCPUs (Intel Xeon), summing to 12 min.", "r²SCAN+U single point, 5 runs (24 atoms): from 22 s (24 k-points, light settings) to 2.5 min (24 k-points, spin-polarised, light settings) on 4 vCPUs (Intel Xeon), summing to 8.7 min.", "r²SCAN+U search for the lowest filling of the orbitals, 2 runs (24 atoms, 12 k-points, spin-polarised, light settings): 5.1 to 11 min each on 4 vCPUs (Intel Xeon).", "r²SCAN+U search for the lowest filling of the orbitals (48 atoms, 6 k-points, spin-polarised, light settings): 3.8 min on 16 vCPUs (Intel Xeon).", "r²SCAN+U relaxation, 5 runs (spin-polarised): from 23 s (24 atoms, 36 k-points, 2 steps) to 10 min (48 atoms, 60 k-points, 3 steps) on 16 vCPUs (Intel Xeon), summing to 17 min.", "r²SCAN+U single point with band energies, 2 runs (48 atoms, 60 k-points, spin-polarised): 3.0 min (bands at 34 k-points) and 4.5 min (bands at 81 k-points) on 16 vCPUs (Intel Xeon).", "Together these used 12 vCPU-hours."]}}